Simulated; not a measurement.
{"formula": "Zr2Ni3Rh3", "space_group": "Pmmm", "property": "magnetic ground state among collinear orders", "method": {"name": "r²SCAN", "program": "dft", "known_error": "On metals of V to Ni other than oxides and halides in our tests, it told rightly whether a magnet has a net moment or is an antiferromagnet in 82 of 96, made strong magnets' net moments 14% too large on average, and gave moments to 13 of 22 that have no magnetic order. Its competing phases and elements may have used any of our builds. Put on one zero, their energies agreed within 0.13 meV per atom in nine of ten, but about one magnetic run in fifty ended in another state."}, "notes": ["The moments are spins alone, and a site's is that within a sphere whose radius is about 0.4 of its atom's shortest bond.", "A label such as Ni1 counts that element's sites, in the structure's order.", "Moments that are too large can reverse the polarisation's sign, as they do in iron.", "In our tests r²SCAN made most magnetic metals' net moments too large, a few by over half. A weak moment can be several times too large, and even a large one may not be real."], "caution": "Some of these results are doubtful; see the notes after them.", "structure": {"cell": {"a": 3.855, "b": 3.902, "c": 7.515}, "sites": [["Zr", "2q", 0, 0, 0.2492], ["Ni", "1e", 0, 0.5, 0], ["Ni", "2t", 0.5, 0.5, 0.2447], ["Rh", "1b", 0.5, 0, 0], ["Rh", "1d", 0.5, 0, 0.5], ["Rh", "1g", 0, 0.5, 0.5]], "relaxed_in": "r²SCAN", "starting_structure": "a calculated one, made by putting other elements into a structure from the Materials Project or the Crystallography Open Database and relaxing it with the learned potential PET-OMat"}, "values": {"magnetic_order": "ferromagnetic", "kind_of_order_is_decided_in_this_method": true, "net_moment_μB_per_formula_unit": 1.82, "magnetisation_T": 0.19, "site_moments_μB": {"Zr": -0.09, "Ni1": 0.48, "Ni2": 0.55, "Rh1": 0.25, "Rh2": 0.26, "Rh3": 0.27}, "spin_polarisation_at_fermi_level_percent": -44, "list_of_orders": [{"order": "parallel spins", "energy_meV_per_magnetic_atom": 0}, {"order": "no moments", "energy_meV_per_magnetic_atom": 53}]}, "ground_state": {"method": "r²SCAN", "program": "dft", "energy_above_hull_meV_per_atom": 0}, "notes_on_the_results": {"notes": ["By their coarse meshes of k-points, the list's energies can be several meV off.", "The polarisation is averaged over about 0.1 eV, and is negative since it favours the minority spin.", "This is the lowest state found from 11 collinear starts. The list's distances and energies, per Ni, are from rougher runs with fewer k-points, on the structure relaxed from parallel spins. With the two compared states relaxed and with the full k-points, the best other state lies 50 meV per Ni higher."]}}